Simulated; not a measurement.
{"formula": "AgPdO(PO4)", "space_group": "P-1", "property": "phonon spectrum", "method": {"name": "harmonic phonons by finite displacements in r²SCAN", "program": "The DFT code for the forces and phonopy 4.13 for the interpolation, with our own scripts for the force constants and sums", "known_error": "In our tests of r²SCAN on magnetic insulators, mostly with a U, the highest optical frequency at Γ, without any longitudinal shift, was typically 1% from the measured one and at worst 35% (17 crystals), and the entropy, which lacks the spins' part, up to 22% too low (4)."}, "notes": ["The force constants are from frozen waves at 8 distinct wavevectors, on a superlattice that is at least 10 Å across.", "The sums over the modes are given whether or not the crystal survives to each temperature, and leave out anharmonicity, thermal expansion and the spins' part.", "An instability between the calculated wavevectors could be missed, as could a weak one to a uniform strain.", "The Debye temperature is that of a Debye spectrum with the same mean frequency, and can lie far from the usual one, which rests on the sound waves.", "Wavevectors q are in the reciprocal axes of the conventional cell.", "The remaining notes are on the crystal's structure and ground state.", "r²SCAN can choose the wrong magnetic order, or give one to a crystal that really has none."], "caution": "Some of these results are doubtful; see the notes after them.", "structure": {"cell": {"a": 5.337, "b": 5.7, "c": 7.068, "alpha": 105.01, "beta": 105.74, "gamma": 103.17}, "sites": [["Ag", "2i", 0.3351, 0.6615, 0.2672], ["Pd", "1a", 0, 0, 0], ["Pd", "1b", 0, 0, 0.5], ["P", "2i", 0.3239, 0.6989, 0.7619], ["O", "2i", 0.1035, 0.6916, 0.871], ["O", "2i", 0.1202, 0.9361, 0.2655], ["O", "2i", 0.2633, 0.4266, 0.6145], ["O", "2i", 0.3219, 0.8918, 0.6453], ["O", "2i", 0.3878, 0.2295, 0.0675]], "relaxed_in": "r²SCAN", "starting_structure": "a calculated one from the Alexandria database"}, "values": {"has_imaginary_modes": false, "highest_frequency_cm-1": 1050, "optical_frequencies_at_gamma_cm-1": [56, 64, 67, 95, 101, 128, 134, 139, 157, 169, 175, 176, 214, 228, 230, 251, 278, 284, 291, 297, 305, 324, 343, 348, 387, 436, 467, 475, 524, 538, 540, 550, 573, 608, 615, 628, 674, 868, 900, 907, 936, 953, 992, 1003, 1005], "frequencies_at_zone_boundary_cm-1": {"q = (0, 1/2, 0)": [38, 53, 68, 80, 81, 88, 106, 112, 120, 134, 138, 149, 157, 170, 188, 205, 212, 224, 233, 280, 287, 292, 304, 316, 334, 351, 359, 388, 451, 465, 468, 510, 533, 544, 559, 570, 608, 619, 628, 674, 870, 903, 905, 935, 950, 979, 996, 1050], "q = (1/2, 1/2, 0)": [40, 53, 54, 74, 84, 107, 111, 117, 117, 151, 151, 157, 181, 185, 201, 212, 221, 229, 243, 254, 269, 280, 300, 307, 324, 352, 352, 396, 451, 467, 476, 513, 528, 542, 559, 574, 609, 618, 622, 675, 877, 903, 905, 954, 956, 962, 999, 1039], "q = (1/2, 0, 0)": [47, 55, 68, 86, 89, 99, 104, 108, 124, 144, 150, 152, 175, 175, 194, 209, 220, 230, 244, 255, 277, 279, 287, 314, 316, 354, 364, 385, 432, 468, 480, 520, 539, 544, 557, 571, 606, 617, 623, 675, 876, 897, 905, 957, 965, 987, 998, 1002], "q = (1/2, 0, 1/2)": [47, 57, 74, 78, 94, 95, 103, 126, 129, 147, 148, 170, 175, 180, 197, 198, 216, 218, 242, 267, 269, 284, 296, 301, 317, 333, 369, 377, 457, 460, 514, 531, 536, 539, 540, 562, 587, 601, 639, 659, 878, 905, 907, 956, 962, 975, 997, 1003], "q = (0, 0, 1/2)": [48, 56, 58, 62, 75, 76, 108, 108, 120, 133, 148, 155, 173, 176, 197, 211, 216, 227, 233, 265, 275, 291, 294, 306, 325, 337, 362, 377, 454, 472, 515, 516, 532, 543, 545, 556, 591, 604, 639, 658, 870, 907, 912, 934, 982, 984, 996, 1003], "q = (1/2, 1/2, 1/2)": [51, 54, 68, 69, 83, 89, 120, 132, 138, 148, 156, 173, 182, 191, 202, 211, 214, 216, 243, 258, 268, 275, 293, 307, 312, 338, 369, 378, 451, 478, 519, 523, 529, 543, 549, 553, 588, 602, 640, 659, 880, 899, 905, 954, 956, 963, 998, 1039], "q = (0, 1/2, 1/2)": [54, 55, 62, 75, 98, 98, 106, 108, 114, 127, 144, 155, 164, 173, 196, 197, 215, 230, 247, 264, 278, 294, 298, 318, 330, 333, 363, 377, 458, 468, 512, 520, 532, 533, 554, 558, 587, 608, 639, 658, 871, 899, 906, 937, 954, 974, 998, 1044]}, "dispersion_cm-1": {"(ζ, 0, 0)": {"ζ = 0": [0, 0, 0, 56, 64, 67, 95, 101, 128, 134, 139, 157, 169, 175, 176, 214, 228, 230, 251, 278, 284, 291, 297, 305, 324, 343, 348, 387, 436, 467, 475, 524, 538, 540, 550, 573, 608, 615, 628, 674, 868, 900, 907, 936, 953, 992, 1003, 1005], "ζ = 1/4*": [24, 50, 55, 60, 75, 80, 90, 107, 135, 141, 145, 158, 171, 173, 181, 206, 216, 229, 248, 262, 286, 292, 305, 309, 321, 338, 366, 378, 447, 451, 483, 517, 527, 547, 561, 576, 607, 614, 626, 674, 872, 898, 919, 942, 959, 987, 993, 1006], "ζ = 1/2": [47, 55, 68, 86, 89, 99, 104, 108, 124, 144, 150, 152, 175, 175, 194, 209, 220, 230, 244, 255, 277, 279, 287, 314, 316, 354, 364, 385, 432, 468, 480, 520, 539, 544, 557, 571, 606, 617, 623, 675, 876, 897, 905, 957, 965, 987, 998, 1002]}, "(0, ζ, 0)": {"ζ = 0": [0, 0, 0, 56, 64, 67, 95, 101, 128, 134, 139, 157, 169, 175, 176, 214, 228, 230, 251, 278, 284, 291, 297, 305, 324, 343, 348, 387, 436, 467, 475, 524, 538, 540, 550, 573, 608, 615, 628, 674, 868, 900, 907, 936, 953, 992, 1003, 1005], "ζ = 1/4*": [29, 48, 54, 69, 71, 77, 94, 104, 122, 134, 137, 156, 158, 173, 193, 208, 222, 226, 239, 278, 284, 293, 301, 314, 328, 346, 354, 388, 446, 460, 474, 515, 535, 543, 557, 572, 608, 617, 628, 674, 869, 902, 907, 936, 956, 979, 1000, 1029], "ζ = 1/2": [38, 53, 68, 80, 81, 88, 106, 112, 120, 134, 138, 149, 157, 170, 188, 205, 212, 224, 233, 280, 287, 292, 304, 316, 334, 351, 359, 388, 451, 465, 468, 510, 533, 544, 559, 570, 608, 619, 628, 674, 870, 903, 905, 935, 950, 979, 996, 1050]}, "(0, 0, ζ)": {"ζ = 0": [0, 0, 0, 56, 64, 67, 95, 101, 128, 134, 139, 157, 169, 175, 176, 214, 228, 230, 251, 278, 284, 291, 297, 305, 324, 343, 348, 387, 436, 467, 475, 524, 538, 540, 550, 573, 608, 615, 628, 674, 868, 900, 907, 936, 953, 992, 1003, 1005], "ζ = 1/4*": [30, 37, 51, 58, 70, 87, 92, 105, 121, 129, 141, 161, 167, 175, 186, 213, 221, 230, 250, 262, 278, 294, 299, 303, 322, 342, 356, 383, 447, 468, 487, 520, 534, 541, 553, 577, 591, 609, 633, 667, 869, 906, 907, 935, 963, 994, 999, 1004], "ζ = 1/2": [48, 56, 58, 62, 75, 76, 108, 108, 120, 133, 148, 155, 173, 176, 197, 211, 216, 227, 233, 265, 275, 291, 294, 306, 325, 337, 362, 377, 454, 472, 515, 516, 532, 543, 545, 556, 591, 604, 639, 658, 870, 907, 912, 934, 982, 984, 996, 1003]}}, "density_of_states": {"bin_width_cm-1": 100, "percent_of_modes": [13, 19, 15, 11, 6, 12, 7, 0, 4, 10, 3]}, "mean_frequency_cm-1": 410, "mean_frequency_by_element_cm-1": {"Ag": 97, "Pd": 229, "P": 589, "O": 473}, "debye_temperature_of_the_mean_frequency_K": 787, "widest_gap_cm-1": 193, "branch_groups": [{"branches": 28, "range_cm-1": [0, 396], "kinetic_energy_percent": {"O": 52, "Ag": 21, "Pd": 19}}, {"branches": 11, "range_cm-1": [432, 640], "kinetic_energy_percent": {"O": 81, "P": 15}}, {"branches": 1, "range_cm-1": [657, 675], "kinetic_energy_percent": {"O": 86, "Pd": 14}}, {"branches": 1, "range_cm-1": [868, 880], "kinetic_energy_percent": {"O": 70, "P": 30}}, {"branches": 2, "range_cm-1": [893, 920], "kinetic_energy_percent": {"O": 79, "P": 21}}, {"branches": 5, "range_cm-1": [933, 1050], "kinetic_energy_percent": {"O": 67, "P": 33}}], "zero_point_energy_meV_per_atom": 76.3, "vibrational_free_energy_meV_per_atom": {"50 K": 76, "100 K": 74, "200 K": 63, "298 K": 46, "600 K": -42, "1000 K": -212}, "vibrational_entropy_J_per_K_mol_atoms": {"50 K": 2.1, "100 K": 6.2, "200 K": 14.0, "298 K": 20.4, "600 K": 34.6, "1000 K": 46.5}, "isochoric_heat_capacity_J_per_K_mol_atoms": {"50 K": 3.8, "100 K": 8.3, "200 K": 14.3, "298 K": 17.8, "600 K": 22.4, "1000 K": 23.9}, "isochoric_specific_heat_at_298_K_J_per_g_K": 0.438, "mean_on_site_force_constant_N_per_m": {"Ag": 88, "Pd": 461, "P": 830, "O": 283}, "rms_displacement_along_one_axis_at_298_K_Å": null, "rms_displacement_along_one_axis_at_0_K_Å": null, "rms_displacement_by_axis_at_298_K_Å": null}, "ground_state": {"method": "r²SCAN", "program": "dft", "energy_above_hull_meV_per_atom": 44, "magnetic_order": "antiferromagnetic"}, "notes_on_the_results": {"notes": ["With so small a gap the electrons are smeared by 0.15 eV, as a metal's are, which can put some of them across it.", "The band gap in r²SCAN is too small for Born charges, so the LO–TO splitting is left out near Γ, and the top of each band of modes may be too low. So may the highest frequency, and any gap between the bands may be too wide or not be real.", "No mode is imaginary at the wavevectors that were calculated. Between them the interpolation dips to 11i cm⁻¹ in a few modes, which is probably its own error. Calculated directly at q = (1/8, 0, 0), where it gave 11i, the lowest mode is 18 cm⁻¹.", "The zone's boundary is listed only where a wave doubles the cell. The softest mode there has 68% of its kinetic energy on Ag, 18% on Pd and 12% on O, and moves the atoms mostly along c. Ag moves furthest.", "The displacements are unsettled and may be far off, and the sums at 50 to 200 K are less sure than the rest, since they rest on the longest waves, which the interpolation makes too soft.", "The forces are those of its calculated antiferromagnetic order at 0 K.", "The dispersion's lines are in the reciprocal axes of the conventional cell, and run from Γ up to the wave that doubles the primitive cell. A point with * is interpolated, which is least sure for the lowest branches, and can make a real mode imaginary. Here the interpolation may well make the lowest modes too soft. Without the LO–TO splitting, its longitudinal modes may be too low at ζ = 0, and any interpolated point is less sure.", "The remaining notes are on the crystal's structure and ground state.", "The crystal's relaxation began in space group C2/c with 16 atoms in the primitive cell, and didn't keep that symmetry.", "Without a U, the gap in r²SCAN of a compound with moments on an open d shell can be several times too narrow."]}, "run_times": {"this_property": ["r²SCAN single point, 233 runs (spin-polarised): from 72 s (32 atoms, 144 k-points) to 7.8 min (64 atoms, 72 k-points) on 16 vCPUs, summing to 11 h.", "r²SCAN single point, 24 runs (256 atoms, 20 k-points, spin-polarised): 8.2 to 32 min each on 32 vCPUs, summing to 5.7 h.", "phonopy, phonon spectrum and thermal properties from given force constants (16 atoms): 2 s on 4 vCPUs (AMD EPYC).", "phonopy, phonon density of states from given force constants (16 atoms): 2 s on 4 vCPUs (AMD EPYC).", "phonopy, phonon dispersion from given force constants (16 atoms): 2 s on 4 vCPUs (AMD EPYC).", "Together these used 358 vCPU-hours."]}}